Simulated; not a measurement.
{"material": "amorphous SiO₂/largely crystalline HfO₂ with an oxide layer of Ca, at 3.6×10¹⁴ cations/cm²", "family": "thinner and thicker dipole layers between amorphous silica and largely crystalline hafnia", "design": {"dopant": "Ca", "codopant": null, "share": 50, "cations": 4}, "added_cations_1e14_per_cm2": {"Ca": 3.63}, "method": "Learned potentials made this structure. NEP89 quenched the two films, and PET-MAD relaxed them, and then, with every mass set to 25 u, melted the middle of the stack at 5000 K, held it at 3200 K for 4.5 ps, cooled it to 1400 K in 9 ps and then to 100 K, and relaxed it. r²SCAN at 500 eV (PAW, Γ point, dipole correction) then relaxed it for up to 12 steps, towards 0.12 eV/Å. Atoms tagged 0 stayed where the potentials put them, and those tagged 2 moved as one body. The undoped stacks' and crystalline oxides' values were calculated beforehand in the DFT code, with the same PAW files. A threshold shift is the vacuum step of a blank, which is the same stack with a layer of HfO₂, less this stack's. The blank's layer has as many cations as this one. What HSE06 adds to the blank is taken from a blank with eight. No cell was tested for whether bonds still join the silica to the hafnia.", "check_against_measurements": "At this dose the method failed its check. With La, Al and Y, mean shifts from the blank were 0.165 V off, where predicting no shift gives 0.166, though the three came out in the measured order. From the stack with no layer, which wasn't the check's zero, they were 0.05 V off. The measured values were interpolated or scaled from other doses, and the other elements and quantities are unchecked at this one. No measured shift was compared for Ca.", "limits": "There is no silicon channel, gate metal or fixed charge, and the layer was put at the interface by hand. The potentials have no explicit long-range electrostatics. PET-MAD's energies favour large dipoles more than r²SCAN's do, so it probably exaggerates differences between layers. The slab's free faces can set its gap. The melt's height is fixed by an assumed volume for each oxide, which the added thickness mostly repeats.", "note": "This is one small glass. Its step scatters from glass to glass by 0.6 to 1.2 V, depending on the layer, so only the mean of many is a prediction. A state's shares are as the DFT code divides it among the atoms, and another division would give other shares.", "zero_of_the_shifts": "The blank only adds HfO₂ to HfO₂, which should shift nothing, yet its vacuum step lies 0.21 ± 0.05 V from that of the stack with no layer, for an unknown cause. So the zero of these shifts is unsure by about that much, and those from the blank were mostly more negative than the measured ones.", "threshold_shift_of_all_cells_V": {"mean": -0.455, "standard_error": 0.08, "cells": 128, "mean_from_the_stack_with_no_layer": -0.241}, "r2SCAN": {"vacuum_step_hafnia_less_silica_eV": -1.095, "slab_gap_eV": 3.863, "highest_filled_state_shares": {"O": 0.94, "Si": 0.04, "Hf": 0.0, "Ca": 0.02}, "lowest_empty_state_shares": {"O": 0.4, "Si": 0.0, "Hf": 0.6, "Ca": 0.0}, "threshold_shift_V": -0.52, "largest_force_left_eV_per_angstrom": 0.072, "dopants": {"Ca": {"effective_coordination_number": 3.99, "oxygen_bond_angstrom": 2.321, "share_of_its_oxygens_on_Si": 0.75, "share_of_its_oxygens_on_Hf": 0.62}}, "Si_O_Si_bridges": 42, "oxygens_on_one_Si": 12, "O_O_bonds": 0}, "structure_from_the_learned_potentials": {"cell_angstrom": [10.5, 10.5, 27.0], "elements": "O O Si O O O O Si O O O Si O O O Si O Si Si O O O O O O O Si O Si Si O O O Si O O Si O Si O Si O O O O Si O O Si O Si O O O O Si O O Si O O Si Si O O Si Si O Si Si O O O O Hf O O O O O O O O O Hf Hf O Hf Hf O O Hf O Hf O O O Hf O Hf Hf O O O O O O Hf Hf O O O Hf Hf O O Hf O Hf O O Hf O O O Hf O O O O Hf Hf O Hf O O O Hf O O O O Hf Hf O Ca Ca Ca Ca O O O", "tags": "10001001100001100100101100100110101011111001100111110011100001001111001122121112221222121112211211212121222122111212121122221221111222112111212111111111", "positions_angstrom": [[6.47, 9.195, 9.662], [10.329, 9.98, 5.271], [3.38, 1.358, 5.974], [6.757, 5.049, 8.167], [0.314, 9.383, 9.964], [6.169, 8.656, 5.47], [4.841, 9.188, 7.653], [0.016, 8.362, 13.808], [6.19, 2.44, 14.319], [3.032, 5.545, 5.045], [8.821, 7.913, 5.346], [7.364, 7.682, 6.014], [7.902, 3.769, 6.198], [8.666, 7.942, 10.183], [3.262, 2.096, 10.237], [0.332, 0.782, 6.089], [10.494, 8.426, 7.379], [4.223, 2.113, 8.947], [10.331, 9.633, 8.468], [9.469, 2.91, 8.195], [9.713, 3.615, 10.858], [4.723, 3.605, 8.795], [5.546, 5.474, 10.485], [5.458, 0.985, 9.067], [10.488, 4.592, 6.49], [1.016, 7.548, 5.08], [10.466, 3.253, 9.476], [3.54, 8.05, 5.708], [9.413, 3.357, 6.634], [4.772, 5.398, 11.93], [1.341, 2.814, 12.17], [0.295, 0.471, 7.692], [0.773, 1.876, 9.868], [10.304, 8.426, 5.749], [5.572, 6.546, 12.866], [1.853, 0.997, 5.653], [9.603, 9.026, 11.069], [1.506, 8.021, 14.355], [3.866, 10.337, 11.939], [9.363, 2.728, 13.398], [1.904, 1.762, 11.071], [9.912, 2.078, 5.767], [6.963, 6.157, 5.71], [6.971, 3.206, 10.113], [0.882, 4.502, 8.957], [3.625, 4.202, 5.812], [1.872, 6.428, 7.211], [10.334, 8.162, 12.218], [7.794, 8.592, 8.985], [4.09, 9.798, 10.375], [6.064, 4.315, 9.466], [2.299, 0.369, 11.853], [3.558, 1.579, 7.581], [3.666, 2.724, 5.122], [4.722, 1.142, 12.502], [5.108, 9.87, 9.129], [4.263, 9.056, 12.858], [4.324, 0.111, 5.507], [2.386, 6.914, 5.727], [5.187, 4.408, 6.179], [7.48, 7.823, 7.613], [4.961, 7.819, 13.735], [4.714, 9.126, 6.051], [2.556, 3.998, 7.035], [8.788, 10.315, 11.564], [10.356, 3.523, 12.418], [4.812, 2.567, 13.403], [3.238, 5.724, 11.994], [6.7, 4.818, 6.556], [1.29, 4.928, 7.447], [3.431, 2.846, 14.254], [8.684, 9.927, 8.572], [6.385, 5.637, 21.89], [1.135, 8.391, 20.13], [2.932, 2.963, 16.216], [1.127, 5.663, 19.938], [0.003, 5.002, 13.042], [1.037, 2.058, 16.162], [1.281, 4.574, 16.126], [4.639, 8.393, 20.118], [4.637, 0.418, 19.933], [6.385, 0.387, 21.886], [8.028, 9.986, 16.207], [2.882, 5.638, 21.884], [9.888, 9.511, 20.427], [8.133, 1.674, 21.523], [2.874, 4.411, 18.288], [8.134, 6.922, 21.52], [1.168, 0.659, 17.815], [2.88, 1.74, 17.923], [8.389, 7.586, 17.142], [4.635, 1.675, 21.517], [4.634, 3.141, 20.127], [4.549, 0.421, 17.812], [6.435, 4.421, 18.251], [9.885, 8.075, 21.955], [3.117, 6.84, 17.451], [8.161, 0.732, 17.834], [6.383, 8.078, 21.942], [4.614, 5.532, 17.814], [4.635, 6.928, 21.511], [9.851, 9.834, 18.206], [6.383, 2.828, 21.951], [6.405, 9.713, 18.283], [1.131, 3.138, 20.127], [9.882, 5.634, 21.89], [8.141, 8.388, 20.13], [9.848, 8.808, 16.332], [9.88, 4.257, 20.42], [9.881, 2.826, 21.948], [6.089, 6.782, 17.303], [9.892, 4.732, 18.126], [7.97, 5.751, 17.731], [2.881, 4.259, 20.42], [9.895, 1.936, 18.097], [2.888, 8.077, 21.941], [2.67, 8.384, 16.178], [9.888, 0.385, 21.899], [9.937, 3.243, 16.549], [9.527, 7.369, 14.678], [2.882, 2.827, 21.947], [2.888, 9.51, 20.416], [8.14, 0.412, 19.942], [4.636, 5.662, 19.934], [0.746, 7.44, 16.995], [1.133, 1.674, 21.519], [2.889, 0.386, 21.884], [6.388, 1.708, 17.944], [8.217, 4.673, 16.054], [1.237, 9.861, 16.311], [6.274, 2.921, 16.308], [6.385, 4.259, 20.421], [8.131, 3.134, 20.127], [1.132, 6.924, 21.519], [8.262, 2.099, 16.175], [9.979, 9.773, 14.402], [8.132, 5.662, 19.938], [1.316, 5.733, 17.77], [3.857, 7.295, 14.81], [2.828, 9.722, 18.313], [1.13, 0.416, 19.938], [4.538, 9.37, 16.439], [6.391, 9.51, 20.416], [6.505, 8.594, 16.504], [4.655, 4.285, 16.267], [8.508, 5.575, 13.897], [7.792, 1.283, 10.023], [8.401, 0.82, 13.926], [2.033, 5.775, 13.744], [5.1, 3.88, 12.489], [6.282, 8.363, 14.528], [4.626, 1.702, 16.238]]}, "structure_after_r2SCAN": {"cell_angstrom": [10.5, 10.5, 27.0], "elements": "O O Si O O O O Si O O O Si O O O Si O Si Si O O O O O O O Si O Si Si O O O Si O O Si O Si O Si O O O O Si O O Si O Si O O O O Si O O Si O O Si Si O O Si Si O Si Si O O O O Hf O O O O O O O O O Hf Hf O Hf Hf O O Hf O Hf O O O Hf O Hf Hf O O O O O O Hf Hf O O O Hf Hf O O Hf O Hf O O Hf O O O Hf O O O O Hf Hf O Hf O O O Hf O O O O Hf Hf O Ca Ca Ca Ca O O O", "tags": "10001001100001100100101100100110101011111001100111110011100001001111001122121112221222121112211211212121222122111212121122221221111222112111212111111111", "positions_angstrom": [[6.477, 9.212, 9.667], [10.329, 9.98, 5.271], [3.38, 1.358, 5.974], [6.757, 5.049, 8.167], [0.34, 9.381, 9.941], [6.169, 8.656, 5.47], [4.841, 9.188, 7.653], [0.08, 8.172, 13.59], [6.27, 2.294, 14.004], [3.032, 5.545, 5.045], [8.821, 7.913, 5.346], [7.364, 7.682, 6.014], [7.902, 3.769, 6.198], [8.67, 7.901, 10.116], [3.305, 2.067, 10.24], [0.332, 0.782, 6.089], [10.494, 8.426, 7.379], [4.241, 2.105, 8.938], [10.331, 9.633, 8.468], [9.469, 2.91, 8.195], [9.669, 3.348, 10.901], [4.723, 3.605, 8.795], [5.569, 5.478, 10.394], [5.468, 0.971, 9.061], [10.488, 4.592, 6.49], [1.016, 7.548, 5.08], [10.475, 3.192, 9.48], [3.54, 8.05, 5.708], [9.413, 3.357, 6.634], [4.759, 5.266, 11.792], [1.385, 2.779, 12.128], [0.295, 0.471, 7.692], [0.84, 1.837, 9.819], [10.304, 8.426, 5.749], [5.6, 6.341, 12.762], [1.853, 0.997, 5.653], [9.627, 8.955, 10.999], [1.543, 7.808, 14.157], [3.854, 10.196, 11.829], [9.669, 2.587, 13.661], [1.943, 1.711, 11.039], [9.912, 2.078, 5.767], [6.963, 6.157, 5.71], [7.004, 3.185, 10.062], [0.858, 4.477, 8.966], [3.625, 4.202, 5.812], [1.872, 6.428, 7.211], [10.395, 7.983, 12.012], [7.785, 8.599, 8.969], [4.014, 9.706, 10.254], [6.082, 4.29, 9.433], [2.31, 0.303, 11.807], [3.558, 1.579, 7.581], [3.666, 2.724, 5.122], [4.818, 0.951, 12.284], [5.11, 9.858, 9.105], [4.245, 8.881, 12.698], [4.324, 0.111, 5.507], [2.386, 6.914, 5.727], [5.187, 4.408, 6.179], [7.48, 7.823, 7.613], [4.977, 7.652, 13.557], [4.714, 9.126, 6.051], [2.556, 3.998, 7.035], [8.81, 10.232, 11.527], [10.392, 3.405, 12.439], [4.875, 2.4, 13.142], [3.234, 5.603, 11.846], [6.7, 4.818, 6.556], [1.29, 4.928, 7.447], [3.485, 2.632, 13.954], [8.683, 9.933, 8.57], [6.416, 5.341, 21.512], [1.166, 8.095, 19.752], [2.995, 2.758, 15.916], [1.158, 5.367, 19.56], [-0.108, 4.933, 12.896], [1.139, 1.852, 15.793], [1.362, 4.388, 15.683], [4.67, 8.097, 19.74], [4.669, 0.122, 19.555], [6.417, 0.091, 21.508], [8.075, 9.756, 15.885], [2.914, 5.342, 21.506], [9.919, 9.215, 20.049], [8.164, 1.378, 21.145], [2.905, 4.12, 17.882], [8.165, 6.627, 21.142], [1.184, 0.481, 17.465], [2.927, 1.478, 17.598], [8.416, 7.341, 16.849], [4.666, 1.38, 21.139], [4.665, 2.845, 19.75], [4.614, 0.217, 17.454], [6.458, 4.157, 17.876], [9.916, 7.78, 21.577], [3.117, 6.594, 17.196], [8.212, 0.525, 17.491], [6.414, 7.782, 21.564], [4.636, 5.316, 17.44], [4.666, 6.632, 21.134], [9.873, 9.597, 17.895], [6.414, 2.532, 21.573], [6.437, 9.466, 17.942], [1.162, 2.842, 19.749], [9.913, 5.338, 21.512], [8.172, 8.092, 19.752], [9.897, 8.566, 16.077], [9.911, 3.962, 20.042], [9.913, 2.53, 21.57], [6.125, 6.54, 16.96], [9.908, 4.465, 17.643], [8.007, 5.48, 17.354], [2.913, 3.963, 20.042], [9.937, 1.697, 17.605], [2.919, 7.781, 21.563], [2.72, 8.204, 16.0], [9.919, 0.089, 21.521], [9.974, 2.982, 15.913], [9.539, 7.204, 14.419], [2.914, 2.531, 21.569], [2.919, 9.214, 20.038], [8.172, 0.116, 19.564], [4.667, 5.367, 19.556], [0.764, 7.205, 16.751], [1.164, 1.378, 21.141], [2.92, 0.09, 21.506], [6.434, 1.478, 17.626], [8.097, 4.466, 15.636], [1.254, 9.653, 16.021], [6.342, 2.758, 16.009], [6.416, 3.963, 20.044], [8.162, 2.838, 19.749], [1.163, 6.629, 21.141], [8.244, 1.86, 15.821], [10.051, 9.59, 14.148], [8.163, 5.366, 19.56], [1.318, 5.446, 17.391], [3.91, 7.099, 14.64], [2.886, 9.428, 17.935], [1.162, 0.12, 19.56], [4.61, 9.193, 16.095], [6.423, 9.214, 20.038], [6.561, 8.36, 16.218], [4.702, 4.114, 15.881], [8.295, 5.623, 13.579], [7.776, 1.246, 10.011], [8.412, 0.568, 13.778], [2.013, 5.59, 13.591], [5.102, 3.714, 12.212], [6.359, 8.199, 14.232], [4.69, 1.53, 15.922]]}, "run_times": ["melt and quench of 2 cells with the learned potential PET-MAD, 64 runs (152 atoms): 1,801 to 5,402 s each on 4 vCPUs (AMD EPYC, Intel Xeon).", "r²SCAN relaxation, 128 runs (152 atoms): 85 to 883 s each on 16 vCPUs (AMD EPYC, Intel Xeon).", "HSE06 single point, 4 runs (152 atoms): 352 to 643 s each on 16 vCPUs (AMD EPYC, Intel Xeon)."]}